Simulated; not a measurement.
{"formula": "Ca2Ni2RhGe2", "space_group": "Pmma", "property": "orbital make-up of the electronic states", "method": {"name": "r²SCAN, with Löwdin's projections of the states", "program": "our DFT code", "known_error": "In our tests on 61 crystals, our DFT code and VASP agreed within 0.05 eV on a centre and 1 point on a share nine times in ten, but another choice of orbitals often changes a share by 10 to 60% of itself, and typically moves a centre by 0.1 eV, or by 0.3 for an early metal's d and 0.7 for a metal's p."}, "notes": ["Our DFT code projects the states on free atoms' orbitals, made orthogonal by Löwdin's method, and our own script averages over energy, so counts and shares are approximate.", "A shell's centre is the mean energy of the middle 80% of its filled states, over all its element's atoms, and its marks are the means around their 10% and 90% points. Its count includes its share of the bonds, so a formally empty shell has one too.", "Energies are from the Fermi level, and states are counted down to −12 eV, or −17 for Ge 4s and Ge 4p. A shell may have gaps between its marks, so its centre is a mean and needn't be a level. Weight in a distant band can pull a mark far out, and the centre too.", "Densities of states are of both spins, and are converged to about 5%, except beside narrow peaks and in dips. Those at the Fermi level are averaged over about 0.1 eV, so beside a steep edge they take in its tail.", "The rest of the states lies in shells that aren't named, such as most elements' outer s, or in no orbital, as between the atoms. Most metals' empty p shells aren't projected on, so their neighbours' counts and shares take in part of that weight.", "The empty d shell of Ca is projected on for the shares, and not for the counts.", "The d shell of Ca is wide enough to take in part of the neighbours' states, so its weight at the Fermi level can be too high."], "structure": {"cell": {"a": 9.136, "b": 4.056, "c": 6.954}, "sites": [["Ca", "2a", 0, 0, 0], ["Ca", "2f", 0.25, 0.5, 0.3374], ["Ni", "4j", 0.0676, 0.5, 0.6562], ["Rh", "2e", 0.25, 0, 0.6855], ["Ge", "2c", 0, 0, 0.5], ["Ge", "2f", 0.25, 0.5, 0.899]], "relaxed_in": "r²SCAN", "starting_structure": "a calculated one, made by putting other elements into a structure from the Materials Project or the Crystallography Open Database and relaxing it with the learned potential PET-OMat"}, "values": {"filled_shells": {"Ni 3d": {"electrons_per_atom": 9.0, "centre_eV": -1.92, "lower_mark_eV": -3.5, "upper_mark_eV": -1.0}, "Rh 4d": {"electrons_per_atom": 8.5, "centre_eV": -2.6, "lower_mark_eV": -4.5, "upper_mark_eV": -0.8}, "Ge 4s": {"electrons_per_atom": 1.6, "centre_eV": -9.11, "lower_mark_eV": -10.2, "upper_mark_eV": -4.6}, "Ge 4p": {"electrons_per_atom": 3.5, "centre_eV": -3.14, "lower_mark_eV": -5.1, "upper_mark_eV": -0.6}}, "states_at_the_fermi_level_per_eV_per_atom": 0.49, "mean_states_per_eV_per_atom_in_ranges_from_the_fermi_level": {"−1.5 to 0 eV": 1.04, "−0.3 to 0 eV": 0.52, "0 to 0.3 eV": 0.5, "0 to 1.5 eV": 0.51}, "shares_at_the_fermi_level_percent": {"Ni 3d": 27, "Ge 4p": 23, "Rh 4d": 22, "Ca 3d": 16, "Ge 4s": 1, "the rest": 12}, "states_at_the_fermi_level_per_eV_per_atom_of_its_element": {"Ca 3d": 0.27, "Ni 3d": 0.46, "Rh 4d": 0.75, "Ge 4s": 0.016, "Ge 4p": 0.39}}, "ground_state": {"method": "r²SCAN", "program": "our DFT code", "energy_above_hull_meV_per_atom": 39, "magnetic_order": "none"}, "notes_on_the_results": {"notes": ["Within 1.5 eV of the Fermi level the density of states, per eV and atom and averaged over about 0.1 eV, is highest (1.95) at −1.25 eV. It stays above half of that from −2.88 to −0.88 eV, which reaches beyond those 1.5 eV. Within 1.5 eV of the Fermi level it is lowest (0.41) at +0.45 eV."]}, "run_times": {"this_property": ["Our DFT code, r²SCAN single point with density of states, 2 runs (14 atoms, 180 k-points, 1,280-point k-mesh for the density of states): 52 to 53 s each on 16 vCPUs (AMD EPYC).", "Of these, the runs added for the analysis of the shells (methods run: r²SCAN) used 14 vCPU-minutes.", "Of these, the runs added for the analysis of the Fermi level (methods run: r²SCAN) used 14 vCPU-minutes.", "A calculation may also rest on runs that weren't added for it."]}}